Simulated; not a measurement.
{"formula": "Ba2RhIr", "space_group": "Amm2", "property": "electric field gradients and quadrupole couplings", "method": {"name": "r²SCAN", "program": "dft", "known_error": "These runs use's own PAW data, which differ from the ground state's."}, "notes": ["The gradients are for atoms at rest. Vzz is the tensor's principal value of largest size. A coupling is the size of eQVzz/h, for the isotope's tabulated quadrupole moment Q (Stone, IAEA, INDC(NDS)-0833, 2021). A site's number counts its element's sites in the structure's order.", "Spin–orbit coupling is left out, which can move the gradients at and beside Ir. In our tests it moved some heavy elements' by next to nothing, and Bi's in Bi₂Se₃ by over half."], "caution": "Some of these results are doubtful; see the notes after them.", "structure": {"cell": {"a": 4.628, "b": 4.932, "c": 10.747}, "sites": [["Ba", "2a", 0, 0, 0], ["Ba", "2b", 0.5, 0, 0.2937], ["Rh", "2a", 0, 0, 0.6789], ["Ir", "2b", 0.5, 0, 0.6105]], "relaxed_in": "r²SCAN", "starting_structure": "a calculated one from the Alexandria database"}, "values": {"sites": {"Ba1": {"Vzz_1e21_V_per_m2": 4.42, "asymmetry": 0.57, "isotope": "137Ba", "quadrupole_coupling_size_MHz": 25.2, "highest_NQR_line_MHz": 13.3}, "Ba2": {"Vzz_1e21_V_per_m2": 4.77, "asymmetry": 0.21, "isotope": "137Ba", "quadrupole_coupling_size_MHz": 27.2, "highest_NQR_line_MHz": 13.7}, "Rh": {"Vzz_1e21_V_per_m2": 5.98, "asymmetry": 0.63}, "Ir": {"Vzz_1e21_V_per_m2": -1.86, "asymmetry": 0.23, "Vzz_axis": "along c", "isotope": "191Ir", "quadrupole_coupling_size_MHz": 36.7, "highest_NQR_line_MHz": 18.5}}}, "ground_state": {"method": "r²SCAN", "program": "dft", "energy_above_hull_meV_per_atom": 33, "magnetic_order": "none"}, "notes_on_the_results": {"notes": ["By Löwdin's projections in the DFT code, Ir's d orbitals hold 8.08 electrons, and dxy + dx²−y² − (dxz + dyz)/2 − dz² is −0.29, with z along the axis of Vzz. These counts move charge from anions to cations, so they compare only between sites with like neighbours, and to about 0.03 electron. A positive imbalance makes Vzz more positive, but uneven p orbitals, which aren't counted, often outweigh it.", "The gradient at Ir is less sure than the known error says.", "At Ba1, Ba2 and Rh, a coarser mesh of k-points may change the gradient by up to a quarter, or by 0.04 × 10²¹ V/m² where it is small.", "The remaining notes are on the crystal's structure and ground state.", "Another structure of this formula, one from Alexandria in space group R3m, lies 13 meV per atom below the crystal."]}, "run_times": {"this_property": ["r²SCAN single point with electric field gradients (4 atoms, 8,704 k-points): 4.5 min on 4 vCPUs (Intel Xeon).", "r²SCAN single point with electric field gradients on a coarser k-mesh as a check (4 atoms, 3,360 k-points): 3.6 min on 4 vCPUs (Intel Xeon).", "r²SCAN single point (4 atoms, 1,760 k-points): 91 s on 4 vCPUs (Intel Xeon).", "Together these used 38 vCPU-minutes."]}}